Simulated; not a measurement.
{"formula": "Ag(O2)2F", "space_group": "C2/m", "property": "Bader charges", "method": {"name": "r²SCAN+rVV10, with Bader's analysis of the density", "program": "our DFT code", "known_error": "In our tests on over 100 crystals, our DFT code's and VASP's mean charges of an element differed by 0.01 e in the median, and by about 0.3 e at most, in perchlorates, where our DFT code's match a calculation with all the electrons."}, "notes": ["A Bader charge is not an oxidation state: in a salt it's usually smaller, and in an alloy it also counts how the atoms share the space.", "Our own script averages the atoms' charges, and gives any maximum of the density on a bond between two like atoms of a non-metal or metalloid to those atoms.", "The remaining notes are on the crystal's structure and ground state.", "Where the moments lie on non-metals, the gap in r²SCAN+rVV10 can be far narrower than a hybrid functional's.", "r²SCAN+rVV10 can choose the wrong magnetic order, or give one to a crystal that really has none."], "values": {"mean_charges_e": {"Ag": 0.84, "O": -0.04, "F": -0.7}, "mean_basin_volumes_Å3": {"Ag": 20.4, "O": 12.5, "F": 12.7}}, "structure": {"cell": {"a": 4.911, "b": 8.453, "c": 4.125, "beta": 104.34}, "sites": [["Ag", "2a", 0, 0, 0], ["O", "8j", 0.027, 0.3312, 0.6513], ["F", "2c", 0, 0, 0.5]], "relaxed_in": "r²SCAN+rVV10", "starting_structure": "a calculated one from the Alexandria database"}, "ground_state": {"method": "r²SCAN+rVV10", "program": "our DFT code", "energy_above_hull_meV_per_atom": 67, "magnetic_order": "antiferromagnetic"}, "notes_on_the_results": {"notes": ["The remaining notes are on the crystal's structure and ground state.", "The crystal's relaxation began in space group P-1 with 6 atoms in the primitive cell, and ended within 0.03 Å of the higher symmetry of space group C2/m."]}, "run_times": {"this_property": ["Our DFT code, r²SCAN+rVV10 single point with Bader charges (6 atoms, 512 k-points, spin-polarised): 35 s on 16 vCPUs (AMD EPYC)."]}}